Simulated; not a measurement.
{"material": "amorphous SiO₂/largely crystalline HfO₂ with an oxide layer of 75% Ge and 25% Pa", "family": "dipole layers between amorphous silica and largely crystalline hafnia", "design": {"dopant": "Pa", "codopant": "Ge", "share": 75}, "added_cations_1e14_per_cm2": {"Ge": 5.44, "Pa": 1.81}, "method": "Learned potentials made this structure. NEP89 quenched the two films, and PET-MAD relaxed them, and then, with every mass set to 25 u, melted the middle of the stack at 5000 K, held it at 3200 K for 4.5 ps, cooled it to 1400 K in 9 ps and then to 100 K, and relaxed it. r²SCAN at 500 eV (PAW, Γ point, dipole correction) then relaxed it for up to 12 steps, towards 0.12 eV/Å. Atoms tagged 0 stayed where the potentials put them, and those tagged 2 moved as one body. The undoped stacks' and crystalline oxides' values were calculated beforehand in the DFT code, with the same PAW files. A threshold shift is the vacuum step of a blank, which is the same stack with a layer of HfO₂, less this stack's.", "check_against_measurements": "This method missed its check: for six elements, differences between mean shifts were 0.32 V off, where 0.25 was allowed and predicting no change gives 0.44. That supports a large change's direction, and not its size. The other quantities are unchecked. No measured shift was compared for Ge. No measured shift was compared for Pa.", "limits": "There is no silicon channel, gate metal or fixed charge, and the layer was put at the interface by hand. The potentials have no explicit long-range electrostatics. PET-MAD's energies favour large dipoles more than r²SCAN's do, so it probably exaggerates differences between layers. The slab's free faces can set its gap. The melt's height is fixed by an assumed volume for each oxide, which the added thickness mostly repeats.", "note": "This is one small glass. Its step scatters from glass to glass by 0.6 to 1.2 V, depending on the layer, so only the mean of many is a prediction. A state's shares are as the DFT code divides it among the atoms, and another division would give other shares.", "zero_of_the_shifts": "The blank only adds HfO₂ to HfO₂, which should shift nothing, yet its vacuum step lies 0.26 ± 0.05 V from that of the stack with no layer, for an unknown cause. So the zero of these shifts is unsure by about that much, and those from the blank were mostly more negative than the measured ones. This layer's mean shift is negative from the blank and positive from the stack with no layer, so the calculation doesn't show which way it moves a threshold.", "threshold_shift_of_all_cells_V": {"mean": -0.126, "standard_error": 0.066, "cells": 125, "mean_from_the_stack_with_no_layer": 0.135}, "r2SCAN": {"vacuum_step_hafnia_less_silica_eV": -1.763, "slab_gap_eV": 3.117, "highest_filled_state_shares": {"Si": 0.0, "O": 0.89, "Hf": 0.03, "Ge": 0.01, "Pa": 0.07}, "lowest_empty_state_shares": {"Si": 0.0, "O": 0.09, "Hf": 0.01, "Ge": 0.0, "Pa": 0.9}, "threshold_shift_V": -0.319, "largest_force_left_eV_per_angstrom": 0.119, "dopants": {"Ge": {"effective_coordination_number": 4.01, "oxygen_bond_angstrom": 1.764, "share_of_its_oxygens_on_Si": 0.35, "share_of_its_oxygens_on_Hf": 0.61}, "Pa": {"effective_coordination_number": 4.69, "oxygen_bond_angstrom": 2.133, "share_of_its_oxygens_on_Si": 0.18, "share_of_its_oxygens_on_Hf": 0.73}}, "Si_O_Si_bridges": 42, "oxygens_on_one_Si": 12, "O_O_bonds": 0}, "structure_from_the_learned_potentials": {"cell_angstrom": [10.5, 10.5, 29.0], "elements": "Si Si Si O O Si O Si O O O O O Si O Si O Si O O O Si O O Si O O O O O Si Si Si O Si Si O Si O O O O Si O Si O O O O O Si Si O O O Si Si O O O Si O O Si O O O O O O O O Hf O O O Hf O O O O O O O O O O O Hf Hf O O O O Hf O Hf Hf Hf Hf Hf O O O O Hf O Hf O Hf Hf O O O O Hf O O Hf O Hf Hf Hf O O Hf Hf O Hf Hf O O O O Hf O O O O O O O O O Ge O O O O O O O O Ge O Pa O Ge O Ge Pa O Ge O O O O O Ge", "tags": "1000001001111010101000100000111111001100000110100011111111101111011010001222122122122221111112211121212112121222112111222112211122122121112212211111111111111111111111111", "positions_angstrom": [[3.019, 4.936, 10.947], [4.351, 6.326, 8.639], [2.448, 8.462, 7.79], [2.838, 4.144, 5.95], [7.627, 9.33, 5.092], [5.653, 1.527, 7.539], [5.091, 0.806, 8.872], [7.677, 0.293, 5.786], [6.146, 0.677, 6.22], [9.694, 4.277, 10.032], [9.169, 9.196, 13.163], [3.872, 6.085, 10.159], [4.067, 7.271, 12.678], [7.079, 5.138, 5.892], [6.786, 8.254, 12.199], [1.261, 4.443, 6.2], [1.95, 4.087, 10.066], [0.442, 7.311, 6.14], [4.696, 9.196, 10.442], [1.574, 8.473, 6.406], [0.241, 3.421, 5.398], [9.214, 2.897, 5.715], [8.088, 10.168, 11.002], [8.537, 1.519, 5.056], [8.112, 7.9, 5.722], [5.745, 7.101, 8.48], [7.882, 7.853, 7.343], [10.353, 6.924, 7.591], [9.817, 6.174, 11.972], [0.296, 0.057, 11.008], [0.129, 7.639, 9.034], [9.471, 10.228, 10.202], [8.84, 5.402, 10.899], [0.587, 6.293, 9.791], [7.291, 6.694, 8.332], [4.309, 4.074, 6.628], [5.575, 0.294, 15.424], [7.793, 9.536, 12.444], [3.362, 9.729, 8.138], [4.557, 2.524, 6.941], [8.149, 4.062, 5.331], [8.451, 0.153, 7.204], [8.473, 1.536, 8.073], [9.547, 8.727, 9.521], [3.977, 10.34, 9.519], [7.405, 5.312, 7.484], [1.469, 8.517, 9.052], [3.285, 7.091, 7.704], [7.002, 2.208, 8.142], [9.685, 7.836, 5.288], [5.506, 0.375, 13.818], [0.71, 5.876, 12.806], [8.051, 6.357, 9.779], [5.711, 4.037, 13.477], [0.595, 2.368, 15.087], [1.762, 0.371, 11.576], [4.37, 3.178, 12.999], [9.276, 1.091, 9.362], [2.174, 9.501, 12.298], [4.376, 4.826, 8.063], [7.381, 4.307, 13.429], [7.748, 4.685, 11.906], [1.644, 1.729, 12.474], [0.636, 4.712, 9.362], [0.984, 4.418, 7.819], [2.862, 0.636, 10.383], [4.826, 1.645, 13.071], [9.368, 2.627, 7.313], [4.734, 3.186, 18.492], [7.318, 6.586, 5.158], [1.026, 5.926, 5.562], [5.529, 4.662, 5.703], [3.344, 2.947, 19.946], [3.828, 6.402, 22.122], [6.315, 1.156, 23.881], [3.828, 9.902, 22.124], [8.468, 6.24, 20.092], [6.357, 6.403, 21.924], [1.11, 6.398, 21.945], [9.15, 7.49, 15.214], [6.314, 4.654, 23.878], [3.515, 1.149, 23.942], [6.642, 10.177, 18.566], [8.754, 8.15, 23.944], [1.069, 4.649, 23.901], [6.315, 8.159, 23.874], [9.084, 2.896, 22.13], [9.351, 4.648, 16.495], [2.858, 6.31, 20.025], [3.207, 9.993, 19.997], [4.388, 4.8, 20.382], [3.259, 7.991, 15.927], [3.955, 8.123, 20.323], [6.356, 9.91, 21.92], [2.366, 6.4, 23.525], [6.627, 7.752, 16.62], [10.484, 8.392, 18.583], [2.364, 9.806, 16.807], [10.202, 1.147, 22.424], [9.309, 2.664, 15.836], [7.607, 9.901, 23.509], [10.017, 4.958, 20.17], [1.111, 9.901, 21.944], [6.981, 0.19, 13.238], [1.841, 9.891, 14.872], [2.366, 2.898, 23.524], [7.787, 1.76, 17.323], [10.199, 4.647, 22.427], [0.476, 4.382, 13.414], [7.607, 6.4, 23.511], [2.366, 9.9, 23.525], [9.084, 9.898, 22.128], [1.284, 6.82, 19.013], [1.935, 1.48, 19.558], [6.359, 2.899, 21.922], [8.163, 6.349, 16.361], [0.782, 8.36, 16.71], [9.584, 0.699, 19.382], [7.607, 2.897, 23.51], [3.514, 8.15, 23.941], [4.946, 4.652, 22.405], [5.815, 4.988, 18.876], [5.742, 8.344, 18.172], [1.112, 2.894, 21.942], [3.83, 2.901, 22.126], [2.686, 8.338, 13.78], [0.328, 4.976, 18.178], [4.223, 5.603, 15.384], [4.945, 8.154, 22.403], [4.947, 1.152, 22.404], [9.034, 0.649, 15.328], [1.07, 8.151, 23.902], [8.753, 4.647, 23.942], [1.637, 9.47, 18.948], [10.2, 8.15, 22.427], [4.374, 1.133, 20.287], [5.52, 2.995, 15.788], [6.605, 6.95, 19.278], [1.071, 1.151, 23.902], [8.757, 1.146, 23.943], [3.337, 1.17, 16.833], [9.084, 6.399, 22.132], [3.513, 4.651, 23.94], [8.968, 9.338, 17.505], [8.264, 0.288, 18.179], [1.088, 7.118, 13.789], [4.085, 6.47, 18.192], [0.007, 2.951, 17.882], [9.582, 8.037, 20.353], [2.098, 5.71, 11.996], [4.605, 9.597, 13.375], [3.129, 3.424, 14.008], [8.246, 3.195, 14.178], [5.066, 8.486, 12.005], [4.108, 9.656, 18.151], [5.308, 1.433, 17.167], [0.69, 0.472, 17.098], [3.183, 6.351, 16.588], [4.025, 3.814, 11.558], [5.671, 4.69, 15.458], [10.006, 9.404, 15.159], [9.275, 6.575, 18.166], [0.506, 1.419, 18.528], [7.149, 5.484, 14.611], [2.094, 4.421, 19.379], [7.407, 4.55, 19.775], [1.746, 5.428, 16.766], [6.486, 5.08, 17.005], [1.455, 2.945, 13.729]]}, "structure_after_r2SCAN": {"cell_angstrom": [10.5, 10.5, 29.0], "elements": "Si Si Si O O Si O Si O O O O O Si O Si O Si O O O Si O O Si O O O O O Si Si Si O Si Si O Si O O O O Si O Si O O O O O Si Si O O O Si Si O O O Si O O Si O O O O O O O O Hf O O O Hf O O O O O O O O O O O Hf Hf O O O O Hf O Hf Hf Hf Hf Hf O O O O Hf O Hf O Hf Hf O O O O Hf O O Hf O Hf Hf Hf O O Hf Hf O Hf Hf O O O O Hf O O O O O O O O O Ge O O O O O O O O Ge O Pa O Ge O Ge Pa O Ge O O O O O Ge", "tags": "1000001001111010101000100000111111001100000110100011111111101111011010001222122122122221111112211121212112121222112111222112211122122121112212211111111111111111111111111", "positions_angstrom": [[2.966, 4.978, 10.949], [4.351, 6.326, 8.639], [2.448, 8.462, 7.79], [2.838, 4.144, 5.95], [7.627, 9.33, 5.092], [5.653, 1.527, 7.539], [5.076, 0.813, 8.878], [7.677, 0.293, 5.786], [6.146, 0.677, 6.22], [9.65, 4.292, 10.06], [9.071, 9.255, 13.303], [3.839, 6.106, 10.154], [4.003, 7.319, 12.767], [7.079, 5.138, 5.892], [6.701, 8.302, 12.279], [1.261, 4.443, 6.2], [1.902, 4.1, 10.092], [0.442, 7.311, 6.14], [4.652, 9.208, 10.478], [1.574, 8.473, 6.406], [0.241, 3.421, 5.398], [9.214, 2.897, 5.715], [8.084, 10.149, 11.061], [8.537, 1.519, 5.056], [8.112, 7.9, 5.722], [5.745, 7.101, 8.48], [7.882, 7.853, 7.343], [10.353, 6.924, 7.591], [9.776, 6.238, 11.965], [0.272, 0.051, 11.015], [0.119, 7.643, 9.033], [9.443, 10.219, 10.221], [8.796, 5.43, 10.924], [0.554, 6.292, 9.789], [7.291, 6.694, 8.332], [4.309, 4.074, 6.628], [5.452, 0.42, 15.459], [7.724, 9.569, 12.509], [3.362, 9.729, 8.138], [4.557, 2.524, 6.941], [8.149, 4.062, 5.331], [8.451, 0.153, 7.204], [8.473, 1.536, 8.073], [9.533, 8.73, 9.523], [3.955, 10.35, 9.529], [7.405, 5.312, 7.484], [1.467, 8.507, 9.052], [3.285, 7.091, 7.704], [7.002, 2.208, 8.142], [9.685, 7.836, 5.288], [5.425, 0.446, 13.846], [0.658, 5.902, 12.796], [8.023, 6.37, 9.788], [5.604, 4.116, 13.55], [0.483, 2.491, 15.129], [1.729, 0.373, 11.594], [4.285, 3.242, 13.026], [9.234, 1.083, 9.384], [2.129, 9.511, 12.34], [4.376, 4.826, 8.063], [7.276, 4.408, 13.493], [7.693, 4.771, 11.976], [1.582, 1.719, 12.514], [0.593, 4.713, 9.361], [0.984, 4.418, 7.819], [2.833, 0.637, 10.403], [4.775, 1.719, 13.082], [9.368, 2.627, 7.313], [4.552, 3.238, 18.571], [7.318, 6.586, 5.158], [1.026, 5.926, 5.562], [5.529, 4.662, 5.703], [3.181, 3.026, 20.039], [3.606, 6.481, 22.232], [6.094, 1.235, 23.991], [3.606, 9.981, 22.234], [8.281, 6.316, 20.19], [6.136, 6.482, 22.034], [0.889, 6.477, 22.056], [9.012, 7.565, 15.342], [6.093, 4.733, 23.989], [3.294, 1.227, 24.052], [6.493, 10.226, 18.642], [8.533, 8.229, 24.055], [0.848, 4.728, 24.012], [6.094, 8.238, 23.984], [8.863, 2.974, 22.24], [9.188, 4.722, 16.612], [2.677, 6.375, 20.121], [3.049, 10.071, 20.082], [4.217, 4.871, 20.481], [3.136, 8.032, 16.012], [3.789, 8.199, 20.417], [6.135, 9.988, 22.03], [2.145, 6.478, 23.635], [6.45, 7.821, 16.727], [10.321, 8.463, 18.69], [2.221, 9.842, 16.878], [9.981, 1.226, 22.535], [9.191, 2.73, 15.893], [7.386, 9.979, 23.619], [9.819, 5.028, 20.274], [0.89, 9.979, 22.054], [6.898, 0.244, 13.263], [1.661, 9.879, 14.94], [2.145, 2.977, 23.635], [7.623, 1.828, 17.416], [9.978, 4.726, 22.537], [0.402, 4.384, 13.327], [7.386, 6.479, 23.622], [2.145, 9.978, 23.636], [8.863, 9.977, 22.238], [1.098, 6.896, 19.134], [1.784, 1.554, 19.622], [6.138, 2.977, 22.032], [8.005, 6.423, 16.465], [0.637, 8.426, 16.831], [9.436, 0.75, 19.444], [7.386, 2.976, 23.621], [3.293, 8.228, 24.051], [4.724, 4.731, 22.516], [5.638, 5.043, 18.961], [5.562, 8.394, 18.269], [0.89, 2.973, 22.053], [3.609, 2.98, 22.236], [2.581, 8.347, 13.833], [0.147, 5.038, 18.284], [4.049, 5.61, 15.473], [4.724, 8.232, 22.513], [4.726, 1.231, 22.515], [8.905, 0.743, 15.414], [0.849, 8.23, 24.012], [8.532, 4.726, 24.053], [1.466, 9.558, 19.05], [9.979, 8.229, 22.537], [4.193, 1.215, 20.402], [5.412, 3.059, 15.906], [6.425, 7.01, 19.378], [0.85, 1.23, 24.012], [8.536, 1.225, 24.054], [3.205, 1.216, 16.862], [8.863, 6.478, 22.243], [3.292, 4.73, 24.05], [8.825, 9.422, 17.557], [8.104, 0.358, 18.256], [1.017, 7.108, 13.831], [3.906, 6.538, 18.287], [-0.134, 3.006, 17.959], [9.396, 8.12, 20.458], [2.053, 5.778, 11.989], [4.519, 9.672, 13.415], [3.028, 3.458, 14.017], [8.131, 3.3, 14.261], [4.982, 8.536, 12.069], [3.949, 9.744, 18.233], [5.139, 1.487, 17.238], [0.556, 0.537, 17.142], [3.026, 6.391, 16.673], [3.973, 3.868, 11.58], [5.539, 4.753, 15.527], [9.862, 9.473, 15.287], [9.1, 6.657, 18.272], [0.362, 1.468, 18.588], [7.015, 5.568, 14.693], [1.915, 4.504, 19.501], [7.216, 4.618, 19.877], [1.571, 5.507, 16.886], [6.316, 5.166, 17.093], [1.358, 2.964, 13.736]]}, "run_times": ["melt and quench of 2 cells with the learned potential PET-MAD, 64 runs (169 atoms): 3,075 to 6,263 s each on 4 vCPUs (AMD EPYC, Intel Xeon).", "r²SCAN relaxation, 128 runs (169 atoms): 196 to 2,552 s each on 16 vCPUs (AMD EPYC, Intel Xeon).", "HSE06 single point, 4 runs (169 atoms): 433 to 587 s each on 16 vCPUs (AMD EPYC)."]}